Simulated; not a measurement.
{"formula": "RbVO2(SO4)", "space_group": "P2_12_12_1", "property": "dielectric response", "method": {"name": "r²SCAN perturbation theory, at 0 K", "program": "dft", "known_error": "In our tests against measurements, in r²SCAN, electronic permittivities under 5, in transition metals' compounds, were typically 10% off (4 crystals), and static ones under 20 were 4% off (85, mostly measured at room temperature)."}, "notes": ["The indices and the reflectance, at normal incidence, hold well below the gap and above the vibrations, and the polarisability is by Clausius and Mossotti's relation. A single permittivity is a mean over directions, and the single index and the reflectance follow from the mean electronic permittivity. The principal indices are listed lowest first, and the birefringence is their spread.", "Tensors have x along a and y in the plane of a and b, and a Born tensor is that of the atom at its site's listed position, with a row for each direction of the field. An element's sites are numbered in the structure's order.", "The listed frequencies are harmonic, at Γ and transverse, with each degenerate set given once. Stability away from Γ wasn't calculated.", "The static permittivity is for a cell that keeps its shape, so it leaves out any part from a piezoelectric strain.", "The remaining notes are on the crystal's structure and ground state.", "The gap in r²SCAN is typically 20 to 30% too narrow, by our tests."], "structure": {"cell": {"a": 5.52, "b": 8.927, "c": 10.956}, "sites": [["Rb", "4a", -0.0065, 0.1887, 0.3481], ["V", "4a", 0.0391, 0.1517, 0.9433], ["S", "4a", 0.0193, 0.5487, 0.7849], ["O", "4a", 0.047, 0.3891, 0.8029], ["O", "4a", 0.0335, 0.6387, 0.894], ["O", "4a", 0.0401, 0.9996, 0.0181], ["O", "4a", 0.1763, 0.7625, 0.4836], ["O", "4a", 0.2024, 0.6028, 0.6893], ["O", "4a", 0.2107, 0.0823, 0.7872]], "relaxed_in": "r²SCAN", "starting_structure": "a calculated one from the Materials Project"}, "values": {"static_permittivity": 9.21, "electronic_permittivity": 3.11, "ionic_permittivity": 6.1, "refractive_index": 1.76, "principal_refractive_indices": [1.694, 1.719, 1.87], "birefringence": 0.176, "reflectance_below_the_gap": 0.076, "electronic_polarisability_Å3_per_formula_unit": 13.3, "static_permittivity_tensor": [[13.2, 0, 0], [0, 7.52, 0], [0, 0, 6.94]], "electronic_permittivity_tensor": [[3.5, 0, 0], [0, 2.87, 0], [0, 0, 2.95]], "born_charges_e": [{"site": "Rb", "mean": 1.34, "tensor": [[1.34, 0.01, 0.06], [0, 1.4, 0.02], [0, -0.19, 1.27]]}, {"site": "V", "mean": 4.88, "tensor": [[6.84, -0.42, -0.44], [0.23, 4.05, 0.5], [0.28, 0.53, 3.74]]}, {"site": "S", "mean": 3.32, "tensor": [[2.03, -0.17, 0.13], [-0.23, 3.63, -0.95], [0.27, -0.67, 4.3]]}, {"site": "O1", "mean": -1.38, "tensor": [[-0.73, 0.18, -0.01], [0.19, -2.28, 0.38], [-0.08, 0.8, -1.12]]}, {"site": "O2", "mean": -1.3, "tensor": [[-0.73, -0.03, -0.06], [-0.01, -1.2, -0.11], [-0.09, -0.52, -1.96]]}, {"site": "O3", "mean": -1.16, "tensor": [[-0.62, 0.11, -0.08], [-0.01, -1.91, 0.78], [-0.06, 0.59, -0.95]]}, {"site": "O4", "mean": -2.69, "tensor": [[-5.42, -2.94, 1.91], [-1.58, -1.57, 0.65], [1.32, 0.8, -1.09]]}, {"site": "O5", "mean": -1.48, "tensor": [[-1.27, -0.04, -0.06], [0.05, -1.05, 0.73], [-0.12, 0.5, -2.13]]}, {"site": "O6", "mean": -1.52, "tensor": [[-1.45, -0.07, -0.07], [-0.09, -1.07, -0.71], [-0.18, -0.47, -2.04]]}], "infrared_active_frequencies_cm-1": [28, 51, 54, 56, 61, 65, 73, 74, 81, 84, 88, 98, 98, 104, 106, 106, 120, 129, 130, 133, 134, 154, 157, 158, 194, 211, 233, 233, 250, 252, 267, 271, 277, 283, 283, 300, 308, 356, 361, 371, 394, 403, 405, 411, 413, 448, 500, 501, 520, 529, 537, 580, 585, 590, 593, 607, 607, 608, 643, 643, 682, 899, 914, 928, 931, 932, 950, 956, 959, 1028, 1034, 1042, 1173, 1185, 1220, 1273, 1291, 1311], "permittivity_that_each_adds": [0.08, 0.31, 0.37, 0.01, 0.29, 0.3, 0.09, 0.0, 0.01, 0.3, 0.24, 0.01, 0.33, 0.02, 0.11, 0.01, 0.02, 0.04, 0.0, 0.02, 0.01, 0.0, 0.01, 0.0, 0.36, 0.64, 0.01, 0.0, 0.05, 0.07, 0.02, 0.01, 0.0, 0.03, 0.02, 0.06, 0.07, 0.01, 0.0, 0.16, 0.14, 0.01, 0.0, 0.01, 0.0, 0.21, 0.0, 0.0, 0.05, 0.26, 0.01, 0.53, 0.02, 0.0, 0.04, 0.1, 0.0, 0.0, 0.06, 0.13, 0.0, 0.09, 0.06, 0.0, 0.05, 0.0, 0.01, 0.0, 0.01, 0.02, 0.0, 0.02, 0.02, 0.05, 0.0, 0.04, 0.01, 0.0], "other_optical_frequencies_cm-1": [31, 40, 48, 74, 77, 93, 100, 111, 163, 178, 209, 248, 275, 299, 366, 414, 434, 535, 580, 585, 607, 656, 925, 945, 1034, 1167, 1277], "highest_polar_longitudinal_frequency_cm-1": 1311}, "ground_state": {"method": "r²SCAN", "program": "dft", "energy_above_hull_meV_per_atom": 0, "magnetic_order": "none"}, "notes_on_the_results": {"notes": ["Of the 6.10 that the ions add to the mean permittivity, 0.64 comes from the vibration at 211 cm⁻¹ (kinetic energy 67% O, 19% V and 14% S) and 0.53 from that at 580 cm⁻¹ (74% O and 22% V). The lowest vibration that adds 0.1 or more is at 51 cm⁻¹ (40% Rb, 38% O and 17% V), and adds 0.31. The polar vibrations' mean frequency, weighted by what each adds and taken over inverse squares, is 102 cm⁻¹. That leaves out those under 51 cm⁻¹, which together add only 0.08.", "The lowest optical vibration's kinetic energy is 56% O, 18% Rb and 16% V, and the highest one's 55% O and 45% S."]}, "run_times": {"this_property": ["r²SCAN DFPT Γ-point phonons, permittivity and Born charges with their ground state (36 atoms, 45 k-points, further k-points of its own for the field's response): 6.4 min on 16 vCPUs (Intel Xeon)."]}}